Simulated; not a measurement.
{"formula": "ZnZr(SO4)3", "space_group": "R3c", "property": "elastic stiffness", "method": {"name": "r²SCAN, from the stresses under small strains with the atoms relaxed, at 0 K", "program": "dft", "known_error": "In our tests of r²SCAN on semiconductors and insulators without moments, the bulk modulus was typically 6% from the measured one (167 crystals), and the shear modulus 4%, mostly too high (57)."}, "notes": ["The remaining notes are on the crystal's structure and ground state.", "The gap in r²SCAN is typically 20 to 30% too narrow, by our tests."], "caution": "Some of these results are doubtful; see the notes after them.", "structure": {"cell": {"a": 8.74, "c": 22.583}, "sites": [["Zn", "6a", 0, 0, 0.0005], ["Zr", "6a", 0, 0, 0.2105], ["S", "18b", 0.0121, 0.2945, 0.1021], ["O", "18b", 0.0285, 0.2083, 0.7615], ["O", "18b", 0.0384, 0.2132, 0.0501], ["O", "18b", 0.1534, 0.4644, 0.8222], ["O", "18b", 0.1598, 0.4693, 0.112]], "relaxed_in": "r²SCAN", "starting_structure": "a calculated one from the Materials Project"}, "values": {"bulk_modulus_GPa": null, "shear_modulus_GPa": null, "young_modulus_GPa": null, "poisson_ratio": null, "elastically_stable": null, "elastic_constants_GPa": null, "density_g_per_cm3": 2.97}, "ground_state": {"method": "r²SCAN", "program": "dft", "energy_above_hull_meV_per_atom": 0, "magnetic_order": "none"}, "notes_on_the_results": {"notes": ["A strain of about 1% moves atoms by up to 0.24 Å, too far for the stresses to be taken as linear in it, so there are no reliable elastic constants. The crystal is very soft along that motion, or unstable. Atoms of the site O2, counting that element's sites in the structure's order, move furthest, one of them roughly along [021], under the strain ε₁ = −1% (x along a and y in the plane of a and b).", "A linear fit to the stresses all the same gives, in GPa, C₁₁ = 115, C₁₂ = 37.1, C₁₃ = 44.3, C₃₃ = 43.1, C₄₄ = 23.5, C₁₄ = −7.8 (atoms relaxed under strains of about 1%, x along a and y in the plane of a and b). Hill's mean of those gives a bulk modulus of 50.7 GPa and a shear modulus of 22.5 GPa. These numbers may be far off, and don't count as results."]}, "run_times": {"this_property": ["r²SCAN relaxation in a fixed cell for the elastic constants, 4 runs (34 atoms, 50 k-points): from 69 s (9 steps) to 1.7 min (11 steps) on 16 vCPUs (AMD EPYC), summing to 5.6 min."]}}